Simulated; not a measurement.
{"formula": "Cu6Zn2Sn", "space_group": "C2/m", "property": "plasma frequency and Fermi velocity", "method": {"name": "r²SCAN", "program": "The DFT code and BoltzTraP2 26.3.1", "known_error": "In our tests on 28 metals, its plasma frequencies missed the measured ones by 13% in the median and were mostly too high, most of all in the magnets Fe and FeSn, at 1.7 and 2.6 times the measured."}, "notes": ["BoltzTraP2 interpolated the bands from 3989 irreducible k-points. The sums over the Fermi surface are at 300 K, without spin–orbit coupling. The plasma frequency is Drude's, unscreened. All electrons are taken to have one mean free path λ, which isn't calculated. Correlations that make electrons heavier are left out.", "The remaining notes are on the crystal's structure and ground state.", "r²SCAN puts grey tin, the reference for Sn, about 0.1 eV per atom too far below white tin, the metal (against the real difference in Mehl et al., arXiv:2010.07168). So a metal's formation energy can be about 0.1 eV too high for each Sn atom, as our fit to measured intermetallics also finds, with a wide scatter. That changes its energy above the hull only where elemental Sn is a competing phase."], "values": {"plasma_frequency_eV": 7.79, "rms_fermi_velocity_1e5_m_per_s": 11.1, "resistivity_times_mean_free_path_1e-16_ohm_m2": 9.21, "lowest_plasma_frequency_eV": 7.43, "highest_plasma_frequency_eV": 8.07, "resistivity_times_mean_free_path_along_best_axis_1e-16_ohm_m2": 8.77, "resistivity_times_mean_free_path_along_worst_axis_1e-16_ohm_m2": 9.84}, "structure": {"cell": {"a": 8.143, "b": 3.769, "c": 8.065, "beta": 106.19}, "sites": [["Cu", "4i", 0.0036, 0, 0.345], ["Cu", "4i", 0.3355, 0, 0.1317], ["Cu", "4i", 0.3385, 0, 0.4469], ["Zn", "4i", 0.3207, 0, 0.7469], ["Sn", "2a", 0, 0, 0]], "relaxed_in": "r²SCAN", "starting_structure": "a calculated one from the Alexandria database"}, "ground_state": {"method": "r²SCAN", "program": "dft", "energy_above_hull_meV_per_atom": 79, "magnetic_order": "none"}, "notes_on_the_results": {"notes": ["The plasma frequency is 8.07 eV at 2° from c, 7.86 along b and 7.43 at 2° from the normal to the bc plane, with a root mean square of 7.79. On their own k-mesh, these sums have 0.25 states per eV and atom at the Fermi level.", "The resistivity times λ is 8.77 × 10⁻¹⁶ Ω m² at 3° from c, 9.08 along b and 9.84 at 3° from the normal to the bc plane, with a harmonic mean of 9.21."]}, "run_times": {"this_property": ["r²SCAN single point with band energies, 11 runs (9 atoms, 384 k-points): from 9 s (bands at 164 k-points) to 27 s (bands at 997 k-points) on 16 vCPUs (AMD EPYC), summing to 3.0 min.", "BoltzTraP2, band interpolation and Boltzmann transport, 3 runs (9 atoms, 6 bands): from 14 s (518 irreducible k-points) to 18 s (1,214 irreducible k-points) on 4 vCPUs (Intel Xeon), summing to 47 s.", "BoltzTraP2, band interpolation and Boltzmann transport (9 atoms, 6 bands, 3,989 irreducible k-points): 46 s on 32 vCPUs (Intel Xeon).", "Together these used 76 vCPU-minutes."]}}